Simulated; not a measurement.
{"formula": "HfFeCoSn", "space_group": "F-43m", "property": "altermagnetism and spin splitting", "method": {"name": "r²SCAN", "program": "dft", "known_error": "Its classing of a given order agreed with a second analysis for all 137 antiferromagnets in our tests, so it is as sure as the calculated order and structure."}, "notes": ["The values leave out spin–orbit coupling.", "The remaining notes are on the crystal's structure and ground state.", "r²SCAN puts the magnetic metals Cr, Fe and Co too low in energy beside many of their compounds, so one that has been made can seem unstable, most of all where that element is among its competing phases.", "r²SCAN can give a metal moments that are too large, or that the real one lacks, and can choose the wrong order."], "caution": "The crystal's structure or ground state is in some doubt; see the notes after the results.", "values": {"is_altermagnet": false, "largest_spin_moment_within_a_sphere_μB": 1.75}, "structure": {"cell": {"a": 6.246}, "sites": [["Hf", "4a", 0, 0, 0], ["Fe", "4c", 0.25, 0.25, 0.25], ["Co", "4d", 0.75, 0.75, 0.75], ["Sn", "4b", 0.5, 0.5, 0.5]], "relaxed_in": "r²SCAN", "starting_structure": "a calculated one from the Open Quantum Materials Database"}, "ground_state": {"method": "r²SCAN", "program": "dft", "energy_above_hull_meV_per_atom": 76, "magnetic_order": "antiferromagnetic"}, "notes_on_the_results": {"notes": ["In the calculated order, spins are opposed in 1/3 of the Co–Fe pairs at 3.12 Å and in 2/3 of the Co–Co pairs at 4.42 Å. The real crystal's pattern can be another.", "It isn't an altermagnet, since a translation takes one spin's atoms to the other's, which makes the two spins' bands the same at every k-point. None of the orders that were searched is one.", "The remaining notes are on the crystal's structure and ground state.", "In its magnetic order, a distortion strains the crystal by up to 2.1%, which is averaged out in the structure that is given."]}}